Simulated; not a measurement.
{"formula": "BaFe2Se3", "space_group": "Pmc2_1", "property": "relaxed structure and ground state", "method": {"name": "B3LYP", "program": "dft", "in_general": "The crystal is relaxed with density functional theory in a plane-wave PAW code, using B3LYP, a hybrid functional that was fitted to molecules, with a fifth of exact exchange, with spin. DFT starts from a learned potential's guess (PET-MAD or PET-OMat) where that lies near the starting structure, and from the starting structure too where the guess goes far. A few collinear magnetic orders are tried wherever a moment survives, and the relaxation keeps the starting symmetry unless such an order lowers it. All this is at 0 K, for perfectly ordered crystals, without zero-point energy, spin–orbit coupling, a Hubbard U or long-range dispersion forces. Here r²SCAN relaxes each crystal first and searches its magnetic orders. B3LYP then relaxes it again on a coarser k-mesh, and its energy is corrected to the usual mesh by the change that r²SCAN shows between the two. In HSE06, where we tested it, that leaves an error of about 2 meV per atom in an insulator, and up to 20 in a metal. Where both functionals give a crystal no moments and a gap of over 0.15 eV, and r²SCAN shows that the coarser mesh displaces its structure, that is corrected in the same way."}, "values": {"volume_Å3_per_atom": 27.94, "density_g_per_cm3": 4.81, "formation_energy_eV_per_atom": -1.189, "band_gap_eV": 2.32, "least_direct_gap_eV": 2.35, "magnetic_order": "antiferromagnetic", "net_spin_moment_μB_per_formula_unit": 0.0, "largest_atomic_spin_moment_μB": 3.36}, "structure": {"cell": {"a": 5.474, "b": 9.4, "c": 13.032}, "sites": [["Ba", "2a", 0, 0.2322, 0], ["Ba", "2b", 0.5, 0.2537, 0.3439], ["Fe", "4c", 0.267, 0.1154, 0.6655], ["Fe", "4c", 0.2675, 0.4002, 0.7002], ["Se", "2a", 0, 0.0687, 0.2449], ["Se", "2a", 0, 0.2848, 0.5715], ["Se", "2a", 0, 0.4888, 0.3317], ["Se", "2b", 0.5, 0.0035, 0.5275], ["Se", "2b", 0.5, 0.2269, 0.8138], ["Se", "2b", 0.5, 0.4138, 0.1104]], "relaxed_in": "B3LYP", "starting_structure": "a measured one from the Crystallography Open Database", "before_relaxation": {"space_group": "Pnma", "cell": {"a": 12, "b": 5.471, "c": 9.216}, "sites": [["Ba", "4c", 0.1841, 0.25, 0.0106], ["Fe", "8d", 0.0053, 0.0007, 0.3546], ["Se", "4c", 0.1273, 0.25, 0.5071], ["Se", "4c", 0.3569, 0.25, 0.7305], ["Se", "4c", 0.3981, 0.25, 0.3174]]}}, "measured": ["The calculation began from the structure of COD 1504313 (Caron et al., Physical Review B, 2011, doi:10.1103/PhysRevB.84.180409)."], "notes_on_the_results": {"notes": ["Relaxed BaFe₂Se₃: space group Pmc2_1, 24 atoms in the primitive cell, 27.94 Å³ per atom, 4.81 g/cm³", "The crystal began in space group Pnma with 24 atoms in the primitive cell, and lost some of that symmetry.", "Neighbours: Ba1 has 8 Se at 3.42 to 3.66 Å [1 more Se at 4.36 Å]. Ba2 has 8 Se (6 at 3.36 to 3.52 and 2 at 4.05 Å) and 2 Fe at 3.96 Å [1 more Se at 4.53 Å]. Fe1 and Fe2 have 4 Se at 2.44 to 2.54 Å and 3 Fe at 2.55 to 2.93 Å [FeSe₄ tetrahedron, angles 99 to 118°]. Se1, Se3, Se4 and Se6 have 2 Fe at 2.44 to 2.49 Å (62 to 72° apart) and 3 Ba at 3.36 to 3.54 Å. Se2 has 4 Fe at 2.48 Å and 2 Ba at 4.05 Å. Se5 has 4 Fe at 2.54 Å and 2 Ba at 3.66 Å.", "Formation energy: −1.189 eV per atom, from bcc Ba (space group Im-3m), ferromagnetic bcc Fe (space group Im-3m) and trigonal Se (space group P3_121).", "Magnetism: antiferromagnetic, with no net moment. Spins are parallel out to 2.72 Å, and opposed in all of the Fe1–Fe1 pairs at 2.92 Å and in all of the Fe2–Fe2 pairs at 2.93 Å. The moments within atomic spheres, whose radii are about 0.4 of each atom's shortest bond and so grow with it, are Fe2 ±3.36, Fe1 ±3.36, Se5 ±0.16, Se4 ±0.13, Se6 ±0.13 μB. r²SCAN searched the magnetic orders from 38 collinear starts, and its best with opposed spins was then relaxed in B3LYP, as were parallel spins. In B3LYP it lies 117 meV per Fe below them, give or take 12 on these k-meshes. So that difference isn't given as the energy between orders. In r²SCAN itself, the best order with opposed spins lies 174 meV per Fe below parallel spins. The parallel state has little or no gap there.", "r²SCAN had relaxed the crystal to 25.43 Å³ per atom.", "Band gap (B3LYP): 2.32 eV, indirect. The least direct gap is 2.35 eV. That is in the zone of the magnetic cell, which is twice as large as the crystal's primitive cell and folds its bands. On this structure r²SCAN's gap is 1.05 eV, and direct."]}, "run_times": {"this_calculation": ["r²SCAN single point, 37 runs: from 35 s (24 atoms, 60 k-points, light settings) to 10 min (24 atoms, 60 k-points, spin-polarised, light settings) on 4 vCPUs, summing to 2.0 h.", "r²SCAN single point, 12 runs (spin-polarised): from 24 s (24 atoms, 60 k-points, light settings) to 1.8 min (48 atoms, 36 k-points, light settings) on 16 vCPUs, summing to 14 min.", "r²SCAN single point, 5 runs (spin-polarised): from 4 s (24 atoms, 144 k-points) to 7 s (24 atoms, 60 k-points, light settings) on one H100 GPU, summing to 27 s.", "r²SCAN relaxation, 8 runs (spin-polarised): from 62 s (48 atoms, 16 k-points, 7 steps) to 3.3 min (48 atoms, 36 k-points, 6 steps) on 16 vCPUs, summing to 16 min.", "r²SCAN relaxation (48 atoms, 36 k-points, spin-polarised, 5 steps): 11 s on one H100 GPU.", "r²SCAN single point (24 atoms, 60 k-points, spin-polarised, light settings): 7.1 min on 16 vCPUs (AMD EPYC).", "B3LYP single point, 3 runs (48 atoms, spin-polarised): from 58 s (4 k-points) to 2.7 min (3 k-points) on 32 vCPUs, summing to 4.8 min.", "PBEsol+U single point (48 atoms, 4 k-points, spin-polarised): 31 s on 16 vCPUs (AMD EPYC).", "PBEsol+U single point (48 atoms, 4 k-points, spin-polarised): 6 s on one H100 GPU.", "B3LYP single point, 2 runs (48 atoms, 3 k-points, spin-polarised): 21 to 74 min each on 32 vCPUs.", "PBEsol+U search for the lowest filling of the orbitals (48 atoms, 4 k-points, spin-polarised, light settings): 18 min on 16 vCPUs (AMD EPYC).", "PBEsol+U single point (48 atoms, 4 k-points, spin-polarised): 74 s on 16 vCPUs (Intel Xeon).", "B3LYP relaxation, 3 runs (48 atoms, 3 k-points, spin-polarised): from 93 s (2 steps) to 8.7 min (8 steps) on 32 vCPUs, summing to 15 min.", "r²SCAN single point with band energies, 2 runs (48 atoms, 36 k-points, spin-polarised): 63 s (bands at 4 k-points) and 2.2 min (bands at 26 k-points) on 16 vCPUs (AMD EPYC).", "Together these used 85 vCPU-hours and 44 s of an H100."]}}